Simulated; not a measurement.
{"formula": "BaLa2P", "space_group": "R3m", "property": "plasma frequency and Fermi velocity", "method": {"name": "r²SCAN+rVV10", "program": "The DFT code and BoltzTraP2 26.3.1", "known_error": "In our tests on 28 metals, its plasma frequencies missed the measured ones by 13% in the median and were mostly too high, most of all in the magnets Fe and FeSn, at 1.7 and 2.6 times the measured."}, "notes": ["BoltzTraP2 interpolated the bands from 564 irreducible k-points. The sums over the Fermi surface are at 300 K, without spin–orbit coupling. The plasma frequency is Drude's, unscreened. All electrons are taken to have one mean free path λ, which isn't calculated. Correlations that make electrons heavier are left out.", "These are the figures of the magnetic order that is given, and can change much with that order."], "caution": "The crystal's structure or ground state is in some doubt; see the notes after the results.", "structure": {"cell": {"a": 4.208, "c": 31.163}, "sites": [["Ba", "3a", 0, 0, 0], ["La", "3a", 0, 0, 0.2185], ["La", "3a", 0, 0, 0.4476], ["P", "3a", 0, 0, 0.8336]], "relaxed_in": "r²SCAN+rVV10", "starting_structure": "a calculated one from the Alexandria database"}, "values": {"plasma_frequency_eV": 1.53, "rms_fermi_velocity_1e5_m_per_s": 1.76, "resistivity_times_mean_free_path_1e-16_ohm_m2": 41.9, "lowest_plasma_frequency_eV": 0.42, "highest_plasma_frequency_eV": 1.84, "resistivity_times_mean_free_path_along_best_axis_1e-16_ohm_m2": 28.8, "resistivity_times_mean_free_path_along_worst_axis_1e-16_ohm_m2": 464}, "ground_state": {"method": "r²SCAN+rVV10", "program": "dft", "energy_above_hull_meV_per_atom": 85, "magnetic_order": "antiferromagnetic"}, "notes_on_the_results": {"notes": ["The plasma frequency is 1.84 eV in the ab plane and 0.42 along c, with a root mean square of 1.53. On their own k-mesh, these sums have 1.14 states per eV and atom at the Fermi level.", "The resistivity times λ is 28.8 × 10⁻¹⁶ Ω m² in the ab plane and 464 along c, with a harmonic mean of 41.9.", "The remaining notes are on the crystal's structure and ground state.", "Only some starts reach its moments, and DFT often gives such a metal moments that the real one lacks, so this one's may not be real."]}, "run_times": {"this_property": ["r²SCAN+rVV10 single point with band energies, 5 runs (8 atoms, 968 k-points, spin-polarised): from 63 s (bands at 111 k-points) to 3.6 min (bands at 564 k-points) on 16 vCPUs, summing to 9.7 min.", "BoltzTraP2, band interpolation and Boltzmann transport, 3 runs (8 atoms, 12 bands): from 4 s (32 irreducible k-points) to 5 s (564 irreducible k-points) on 4 vCPUs (AMD EPYC), summing to 13 s.", "Together these used 2.6 vCPU-hours."]}}